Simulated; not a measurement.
{"formula": "Cs2CaCe2S6", "space_group": "C2/m", "property": "orbital make-up of the electronic states", "method": {"name": "r²SCAN+rVV10, with Löwdin's projections of the states", "program": "our DFT code", "known_error": "In our tests on 61 crystals, our DFT code and VASP agreed within 0.05 eV on a centre and 1 point on a share nine times in ten, but another choice of orbitals often changes a share by 10 to 60% of itself, and typically moves a centre by 0.1 eV, or by 0.3 for an early metal's d and 0.7 for a metal's p."}, "notes": ["Our DFT code projects the states on free atoms' orbitals, made orthogonal by Löwdin's method, and our own script averages over energy, so counts and shares are approximate.", "A shell's centre is the mean energy of the middle 80% of its filled states, over all its element's atoms, and its marks are the means around their 10% and 90% points. Its count includes its share of the bonds, so a formally empty shell has one too.", "Energies are from the valence-band top, and states are counted down to −12 eV, or −17 for Cs 5p, Ce 5d and S 3p. A shell may have gaps between its marks, so its centre is a mean and needn't be a level. Weight in a distant band can pull a mark far out, and the centre too.", "The shares of the highest filled and the lowest empty state are means over any states that are degenerate with them. Those within 0.3 eV can differ, since a flatter band nearby can outweigh that state.", "The rest of the states lies in shells that aren't named, such as most elements' outer s, or in no orbital, as between the atoms. Most metals' empty p shells aren't projected on, so their neighbours' counts and shares take in part of that weight.", "The empty d shell of Ca is projected on for the shares, and not for the counts.", "The empty d shell of Cs isn't projected on, so the other atoms' shares take in part of that weight.", "The d shells of Ca and Ce are wide enough to take in part of the neighbours' states, so their weight in the filled states can be too high.", "These states are calculated without spin–orbit coupling, which would split Ce 4f and Cs 5p.", "The remaining notes are on the crystal's structure and ground state.", "r²SCAN leaves the 4f electron of trivalent Ce at the Fermi level, which can make an insulator a metal. A partly filled 4f shell has several states in r²SCAN, and a calculation can end in one that is up to 0.1 eV per atom above the lowest.", "The gap in r²SCAN+rVV10 is typically 20 to 30% too narrow, by our tests."], "caution": "The crystal's structure or ground state is in some doubt; see the notes after the results.", "values": {"filled_shells": {"Cs 5p": {"electrons_per_atom": 6.0, "centre_eV": -7.41, "lower_mark_eV": -7.8, "upper_mark_eV": -7.2}, "Ce 5d": {"electrons_per_atom": 2.2, "centre_eV": null, "lower_mark_eV": null, "upper_mark_eV": -0.9}, "Ce 4f": {"electrons_per_atom": 1.0, "centre_eV": -0.41, "lower_mark_eV": -1.2, "upper_mark_eV": -0.1}, "S 3p": {"electrons_per_atom": 4.8, "centre_eV": -1.01, "lower_mark_eV": -2.0, "upper_mark_eV": -0.2}}, "shares_within_0.3_eV_of_the_valence_band_top_percent": {"S 3p": 79, "Ce 4f": 16, "Ca 3d": 1, "Ce 5d": 1, "the rest": 3}, "shares_within_0.3_eV_of_the_conduction_band_bottom_percent": {"Ce 4f": 97, "S 3p": 2, "Ce 5d": 1, "the rest": 1}, "shares_of_the_highest_filled_state_percent": {"S 3p": 86, "Ce 4f": 12, "the rest": 2}, "shares_of_the_lowest_empty_state_percent": {"Ce 4f": 100}}, "structure": {"cell": {"a": 7.083, "b": 12.307, "c": 8.414, "beta": 105.46}, "sites": [["Cs", "4g", 0, 0.1623, 0], ["Ca", "2c", 0, 0, 0.5], ["Ce", "4h", 0, 0.3342, 0.5], ["S", "4i", 0.2887, 0, 0.3211], ["S", "8j", 0.2291, 0.1745, 0.6782]], "relaxed_in": "r²SCAN+rVV10", "starting_structure": "a calculated one from the Alexandria database"}, "ground_state": {"method": "r²SCAN+rVV10", "program": "our DFT code", "energy_above_hull_meV_per_atom": 32, "magnetic_order": "none"}, "notes_on_the_results": {"notes": ["Part of Ce 5d lies far down, among the s bands, which pull its lower mark down to −10.8 eV, and can pull its centre too, which comes out at −2.76 eV, so neither is given as a value.", "The highest energy at which Cs 5p holds most of the states is −7.12 eV, and the next band begins 4.65 eV above that.", "The remaining notes are on the crystal's structure and ground state.", "Its Ce comes out tetravalent, with no moment, which is doubtful in a compound without N, O, F or Cl: in our tests Ce was trivalent in all 30 such compounds that had a gap and a measured structure, though most of their formulas ask for that. So the real crystal, if it exists, may have moments on Ce, and then a narrower gap or none, whatever the method's usual error."]}, "run_times": {"this_property": ["Our DFT code, r²SCAN+rVV10 single point with density of states, 2 runs (11 atoms, 75 k-points, 700-point k-mesh for the density of states): 23 to 54 s each on 16 vCPUs.", "Of these, the runs added for the analysis of the shells (methods run: r²SCAN+rVV10) used 14 vCPU-minutes.", "Of these, the runs added for the analysis of the band edges (methods run: r²SCAN+rVV10) used 6.1 vCPU-minutes.", "A calculation may also rest on runs that weren't added for it."]}}